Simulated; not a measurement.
{"material": "amorphous Al₅₈Si₂₅P₁₇ oxide", "family": "silicate glasses and oxynitrides", "design": {"base": "Al", "second": "P", "second_percent": 17, "third": "Si", "third_percent": 25, "fourth": null, "fourth_percent": 0, "nitrogen": 0}, "nominal_atomic_percent": {"Al": 20.75, "O": 64.22, "P": 6.08, "Si": 8.94}, "method": "One cell of this glass, which learned potentials quenched from the melt and DFT then relaxed. One cell's values scatter about the glass's. Springs kept the hot anions from pairing. So fast a quench leaves more disorder than a real glass has, and the composition may really crystallise or unmix. VASP then calculated the cells in r²SCAN+rVV10 at one k-point, without spin. A cell counts as relaxed if no force is over 0.15 eV/Å. A learned potential proposes how the ions follow a strain or a field, and directions in which it slides are pinned. That can leave one cell's modulus a fifth too high. The moduli are Voigt's averages, an upper bound. Neighbours are counted within 1.32 times the cation's usual distance to its three nearest anions, and their means are over the cations. The mean bond length averages each kind of bond's median. The formation energy is from the elements' crystals and molecules, whose runs had their own cutoff and k-meshes, with no correction. The electrons' responses are plain r²SCAN's. The spectrum is of independent electrons on a finer mesh, with the empty bands raised by HSE06's shift. Tauc's line is fitted where α is 30,000 to 200,000 per cm, and no gap is given where it ends well below the cells' lowest transitions. The index is at 633 nm, from ε∞ in a finite field, with that spectrum's dispersion.", "check_against_measurements": {"summary": "Against measurements on dense films and bulk glasses of oxides and oxynitrides, this method's mean error, and its root-mean-square error in a change, were: density 1% low and 5% (45 cases); Young's modulus 18% low and 21% (29 cases); index 1% high and 3% (34 cases); dielectric constant κ 3% low and 37% (76 cases); Tauc gap 13% low and 23% (31 cases, and 1 with no value). Over amorphous materials of all sorts, they were 1% high and 2% for 50 bond lengths, and 1% high and 13% for 53 coordination numbers. No formation energy or thermal conductivity was compared.", "properties": {"density": {"bar": "met", "least_change_taken_as_resolved": "12%"}, "Young's modulus": {"bar": "missed, with an error in a change of 21% (23% among films), against a bar of 11% and 64% for predicting no change", "least_change_taken_as_resolved": "26%"}, "refractive index": {"bar": "missed, with an error in a change of 4.1% among films, against a bar of 3.5% and 19% for predicting no change", "least_change_taken_as_resolved": "7%"}, "dielectric constant κ": {"bar": "missed, with an error in a change of 37% (45% among films), against a bar of 15% and 90% for predicting no change", "least_change_taken_as_resolved": "45%"}, "Tauc gap": {"bar": "missed, with an error in a change of 23%, against a bar of 9% and 39% for predicting no change", "least_change_taken_as_resolved": "26%"}, "mean bond length": {"bar": "missed, with an error in a change of 2.7% among films, against a bar of 2% and 22% for predicting no change", "least_change_taken_as_resolved": "4%"}, "mean coordination number": {"bar": "missed, with an error in a change of 13% (15% among films), against a bar of 10% and 69% for predicting no change", "least_change_taken_as_resolved": "17%"}}}, "atoms_in_the_cell": {"Al": 20, "O": 63, "P": 6, "Si": 9}, "density_g_per_cm3": 2.579, "youngs_modulus_gpa": 73.121, "mean_coordination": 4.2, "mean_bond_length_angstrom": 1.71, "formation_energy_ev_per_atom": -2.967, "static_dielectric_constant": 5.086, "refractive_index": 1.541, "tauc_gap_ev": 6.412, "bulk_modulus_gpa": 52.369, "shear_modulus_gpa": 28.849, "electronic_dielectric_constant": 2.347, "hse06_gap_between_levels_at_gamma_ev": 5.613, "failures": [], "structure_from_the_learned_potential": {"cubic_cell_side_angstrom": 10.84, "positions_angstrom": {"Al": [[3.664, 3.882, 2.741], [6.09, 2.198, 2.379], [0.262, 10.515, 6.801], [5.053, 2.405, 8.355], [0.55, 7.892, 6.18], [1.551, 4.481, 6.782], [10.296, 8.25, 9.221], [3.149, 6.626, 6.153], [8.637, 9.251, 2.643], [0.122, 10.239, 4.131], [3.339, 6.4, 0.613], [4.383, 3.412, 10.622], [4.431, 8.924, 6.481], [6.09, 5.332, 10.06], [6.512, 6.416, 6.167], [2.116, 1.068, 9.088], [9.784, 1.817, 10.718], [5.775, 1.038, 6.175], [2.619, 9.218, 8.364], [5.846, 10.157, 8.755]], "O": [[10.002, 2.729, 9.219], [0.198, 9.127, 10.504], [10.791, 8.874, 7.623], [6.105, 4.759, 6.159], [10.211, 9.924, 2.666], [7.21, 5.215, 0.538], [10.706, 3.856, 7.096], [1.763, 5.995, 10.828], [1.849, 10.747, 7.678], [7.405, 1.008, 5.821], [2.288, 2.889, 2.912], [8.586, 0.479, 10.48], [9.738, 10.588, 5.437], [10.433, 1.278, 7.259], [9.827, 7.657, 5.316], [9.319, 4.871, 1.797], [3.119, 6.471, 4.435], [7.373, 7.109, 4.846], [1.911, 7.924, 2.718], [1.962, 10.15, 1.495], [6.279, 6.941, 9.417], [7.707, 6.682, 7.454], [2.774, 8.33, 6.671], [3.715, 2.138, 9.534], [3.111, 5.503, 2.164], [5.822, 0.881, 7.969], [7.764, 9.523, 1.172], [8.431, 3.086, 0.248], [7.239, 3.56, 2.423], [7.678, 9.899, 3.967], [8.763, 1.413, 3.659], [1.024, 9.454, 5.362], [4.873, 10.398, 5.53], [4.417, 5.235, 10.692], [3.504, 4.874, 6.536], [4.385, 9.484, 8.146], [3.954, 9.731, 3.088], [2.941, 0.92, 4.568], [1.952, 5.093, 8.523], [0.684, 5.722, 3.191], [0.731, 0.895, 10.357], [6.202, 10.415, 10.383], [0.577, 1.184, 3.925], [4.83, 2.576, 6.551], [6.822, 1.025, 1.362], [2.341, 7.566, 9.063], [9.16, 5.493, 4.339], [4.599, 3.872, 4.187], [10.34, 1.889, 1.526], [4.687, 3.046, 1.487], [2.597, 10.243, 9.9], [5.752, 3.662, 9.39], [5.371, 1.229, 3.679], [8.88, 7.529, 2.963], [1.84, 3.18, 5.516], [6.902, 8.971, 8.006], [1.501, 2.515, 8.28], [4.993, 7.294, 6.256], [10.427, 3.407, 3.68], [1.31, 6.276, 6.29], [3.75, 8.049, 0.973], [0.024, 6.593, 9.129], [8.591, 7.954, 9.476]], "P": [[10.817, 2.595, 7.945], [8.813, 7.012, 4.392], [8.05, 4.135, 1.238], [1.502, 6.285, 9.337], [7.389, 10.795, 0.434], [7.401, 7.637, 8.597]], "Si": [[2.949, 8.975, 2.025], [8.341, 0.276, 4.769], [2.144, 6.408, 3.214], [4.243, 0.138, 4.061], [4.717, 4.078, 5.768], [10.159, 4.887, 3.209], [1.253, 10.258, 0.035], [10.157, 1.937, 3.07], [1.923, 2.176, 4.299]]}}, "structure_relaxed_by_dft": {"cubic_cell_side_angstrom": 10.854, "positions_angstrom": {"Al": [[3.664, 3.889, 2.741], [6.09, 2.202, 2.374], [0.254, 10.528, 6.818], [5.059, 2.402, 8.364], [0.547, 7.902, 6.181], [1.548, 4.493, 6.79], [10.308, 8.252, 9.234], [3.15, 6.637, 6.157], [8.658, 9.265, 2.647], [0.133, 10.26, 4.141], [3.349, 6.399, 0.621], [4.378, 3.409, 10.632], [4.428, 8.939, 6.491], [6.092, 5.329, 10.073], [6.515, 6.436, 6.159], [2.121, 1.064, 9.101], [9.8, 1.826, 10.736], [5.777, 1.042, 6.184], [2.615, 9.222, 8.376], [5.844, 10.167, 8.77]], "O": [[10.029, 2.726, 9.236], [0.198, 9.134, 10.515], [10.797, 8.878, 7.632], [6.107, 4.78, 6.148], [10.234, 9.939, 2.678], [7.22, 5.211, 0.528], [10.725, 3.851, 7.115], [1.779, 5.992, 10.836], [1.841, 10.753, 7.692], [7.409, 1.008, 5.826], [2.285, 2.897, 2.921], [8.6, 0.49, 10.496], [9.759, 10.609, 5.45], [10.449, 1.28, 7.274], [9.84, 7.667, 5.316], [9.32, 4.879, 1.802], [3.117, 6.484, 4.442], [7.389, 7.122, 4.844], [1.909, 7.932, 2.716], [1.972, 10.166, 1.496], [6.298, 6.927, 9.408], [7.715, 6.712, 7.438], [2.771, 8.338, 6.684], [3.715, 2.131, 9.543], [3.106, 5.506, 2.17], [5.816, 0.874, 7.977], [7.786, 9.558, 1.182], [8.462, 3.094, 0.254], [7.244, 3.561, 2.413], [7.705, 9.908, 3.977], [8.786, 1.412, 3.671], [1.022, 9.464, 5.373], [4.873, 10.414, 5.543], [4.423, 5.233, 10.711], [3.504, 4.885, 6.541], [4.381, 9.495, 8.159], [3.947, 9.738, 3.104], [2.954, 0.927, 4.578], [1.95, 5.104, 8.527], [0.678, 5.732, 3.189], [0.73, 0.895, 10.376], [6.231, 10.431, 10.391], [0.585, 1.189, 3.937], [4.845, 2.586, 6.56], [6.836, 1.038, 1.355], [2.341, 7.575, 9.077], [9.171, 5.509, 4.34], [4.591, 3.866, 4.19], [10.358, 1.89, 1.533], [4.683, 3.043, 1.486], [2.593, 10.253, 9.912], [5.748, 3.657, 9.406], [5.383, 1.223, 3.673], [8.903, 7.546, 2.967], [1.843, 3.182, 5.534], [6.899, 8.979, 8.025], [1.504, 2.511, 8.295], [4.992, 7.309, 6.26], [10.436, 3.414, 3.685], [1.307, 6.286, 6.294], [3.757, 8.052, 0.978], [0.033, 6.6, 9.154], [8.601, 7.956, 9.467]], "P": [[10.838, 2.593, 7.963], [8.827, 7.026, 4.393], [8.059, 4.139, 1.234], [1.51, 6.291, 9.351], [7.406, 10.821, 0.437], [7.409, 7.643, 8.596]], "Si": [[2.953, 8.983, 2.027], [8.357, 0.278, 4.782], [2.14, 6.415, 3.219], [4.253, 0.136, 4.067], [4.72, 4.085, 5.772], [10.167, 4.895, 3.21], [1.25, 10.27, 0.04], [10.178, 1.94, 3.079], [1.93, 2.18, 4.313]]}}, "run_times": ["melt and quench on the learned potential PET-MAD-S 1.6 (with VASP's single points, to correct its pressure), 6 runs (98 to 103 atoms): 2,869 to 6,097 s each on 4 vCPUs (AMD EPYC, Intel Xeon).", "r²SCAN+rVV10 relaxation in VASP, 6 runs (98 to 103 atoms): 229 to 403 s each on 16 vCPUs (AMD EPYC, Intel Xeon).", "r²SCAN response to a field in VASP, 4 runs (98 to 103 atoms): 937 to 1,856 s each on 16 vCPUs (AMD EPYC).", "r²SCAN+rVV10 force constants in VASP, 4 runs (98 to 103 atoms): 522 to 948 s each on 16 vCPUs (AMD EPYC, Intel Xeon).", "r²SCAN+rVV10 elastic constants in VASP, 6 runs (98 to 103 atoms): 770 to 1,216 s each on 16 vCPUs (AMD EPYC, Intel Xeon).", "HSE06 levels in VASP, 4 runs (98 to 103 atoms): 90 to 181 s each on 16 vCPUs (AMD EPYC, Intel Xeon).", "r²SCAN optical spectrum in VASP, 4 runs (98 to 103 atoms): 374 to 911 s each on 16 vCPUs (AMD EPYC, Intel Xeon)."]}